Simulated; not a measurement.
{"formula": "Cd4P2I3", "space_group": "Pbca", "property": "relaxed structure and ground state", "method": {"name": "AM05", "program": "VASP 6.6.1", "in_general": "The crystal is relaxed with density functional theory in VASP, a plane-wave PAW code, using AM05, a GGA functional, with spin. DFT starts from a learned potential's guess (PET-MAD or PET-OMat) where that lies near the starting structure, and from the starting structure too where the guess goes far. A few collinear magnetic orders are tried wherever a moment survives, and the relaxation keeps the starting symmetry unless such an order lowers it. All this is at 0 K, for perfectly ordered crystals, without zero-point energy, spin–orbit coupling, a Hubbard U or long-range dispersion forces. VASP gives the energies, forces and stresses, and our own optimiser moves the atoms and the cell, with the stress corrected for the finite cutoff.", "caveats": ["Spin–orbit coupling, which is left out, may narrow this gap. In our tests on 207 iodides, pooled over methods from PBE and r²SCAN to hybrids and G₀W₀, it took 0.2 eV off the gap in the median, and up to 0.5."]}, "values": {"volume_Å3_per_atom": 28.79, "density_g_per_cm3": 5.72, "formation_energy_eV_per_atom": -0.314, "band_gap_eV": 1.55, "least_direct_gap_eV": 1.58, "magnetic_order": "none"}, "structure": {"cell": {"a": 12.536, "b": 13.045, "c": 12.674}, "sites": [["Cd", "8c", 0.0428, 0.2141, 0.0641], ["Cd", "8c", 0.085, 0.062, 0.7912], ["Cd", "8c", 0.0947, 0.5167, 0.9312], ["Cd", "8c", 0.2041, 0.5859, 0.5759], ["P", "8c", 0.0528, 0.5468, 0.4511], ["P", "8c", 0.0947, 0.1044, 0.5976], ["I", "8c", 0.0645, 0.7411, 0.6745], ["I", "8c", 0.1828, 0.0744, 0.247], ["I", "8c", 0.249, 0.6785, 0.9294]], "relaxed_in": "AM05", "starting_structure": "a measured one from the Crystallography Open Database", "before_relaxation": {"space_group": "Pbca", "cell": {"a": 12.654, "b": 12.89, "c": 12.725}, "sites": [["Cd", "8c", 0.041, 0.2146, 0.0735], ["Cd", "8c", 0.0881, 0.0579, 0.7902], ["Cd", "8c", 0.0947, 0.5178, 0.9304], ["Cd", "8c", 0.2032, 0.5928, 0.5745], ["P", "8c", 0.0531, 0.5476, 0.452], ["P", "8c", 0.0964, 0.102, 0.5982], ["I", "8c", 0.0631, 0.7485, 0.676], ["I", "8c", 0.1828, 0.0748, 0.247], ["I", "8c", 0.2471, 0.6812, 0.9296]]}}, "measured": ["Measured at an unlisted temperature: a = 12.654 Å, b = 12.890 Å and c = 12.725 Å (Rebbah et al., Acta Crystallographica B, 1980; COD 1001135). The relaxed volume is 0.1% smaller. In the measured cell, the relaxed fractional coordinates put every atom within 0.13 Å of its measured place."], "notes_on_the_results": {"notes": ["Relaxed Cd₄P₂I₃: space group Pbca, 72 atoms in the primitive cell, 28.79 Å³ per atom, 5.72 g/cm³", "Neighbours: Cd1 has 2 P at 2.49 and 2.50 Å (166° apart) and 4 I at 3.15 to 3.62 Å [1 more P at 3.69 Å]. Cd2 has 2 P at 2.51 and 2.52 Å (157° apart) and 3 I (1 at 3.03, 1 at 3.12 and 1 at 3.46 Å) [1 more I at 3.83 Å]. Cd3 has 2 P at 2.63 and 2.66 Å, 2 I at 2.84 and 2.86 Å and 2 Cd at 2.98 and 3.39 Å [CdP₂I₂ tetrahedron, angles 92 to 117°]. Cd4 has 2 P at 2.52 and 2.55 Å (146° apart), 3 I (1 at 2.95, 1 at 3.02 and 1 at 3.63 Å) and 1 Cd at 3.39 Å [1 more P at 3.67 Å]. P1 has 1 P at 2.19 Å and 3 Cd (1 at 2.50, 1 at 2.51 and 1 at 2.52 Å). P2 has 5 Cd at 2.49 to 2.66 Å. I1 has 4 Cd at 2.95 to 3.62 Å. I2 has 4 Cd (2 at 2.84 to 3.02 and 2 at 3.43 to 3.46 Å, the nearest two 110° apart). I3 has 4 Cd (3 at 2.86 to 3.15 and 1 at 3.63 Å).", "Formation energy: −0.314 eV per atom, from hcp Cd (space group P6_3/mmc), black P (space group Cmce; measured enthalpies usually start from red P or else from white P, which lies higher) and solid I₂ (space group Cmce).", "Magnetism: no moments survive from a start with parallel spins.", "Band gap (AM05): 1.55 eV, indirect, from a point near k = (0.31, 0, 0.49) to Γ. At their nearest, the two edges' k-points lie 0.29 Å⁻¹ apart. The least direct gap is 1.58 eV, at Γ. Spin–orbit coupling, which is left out, may narrow this gap. In our tests on 207 iodides, pooled over methods from PBE and r²SCAN to hybrids and G₀W₀, it took 0.2 eV off the gap in the median, and up to 0.5. Here k is in the reciprocal axes of the conventional cell."]}, "run_times": {"this_calculation": ["The learned potential PET-MAD, first guess at the structure, which DFT may not use (72 atoms): 16 s on 4 vCPUs (AMD EPYC).", "VASP, AM05 single point, 2 runs (72 atoms): 13 min (2 k-points, spin-polarised, light settings) and 33 min (3×3×3 k-mesh) on 32 vCPUs (Intel Xeon).", "The learned potential PET-OMat, finite-difference Hessian to precondition DFT's relaxation (72 atoms): 18 s on 4 vCPUs (AMD EPYC).", "VASP, AM05 relaxation (72 atoms, 2 k-points, 4 steps): 35 min on 32 vCPUs (Intel Xeon).", "VASP, AM05 single point with band energies (72 atoms, 4 k-points, bands at 90 k-points): 4.1 h on 32 vCPUs (Intel Xeon).", "Together these used 175 vCPU-hours."]}}